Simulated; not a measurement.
{"formula": "MgTiIrAl", "space_group": "F-43m", "property": "point defect", "of": {"defect": "Mg vacancy"}, "method": {"name": "HSE06 supercell at one k-point, with the atoms held where r²SCAN left them after a search in PBEsol, and corrected for its size", "program": "VASP 6.6.1, with our DFT code for the band gap and the permittivities, and pydefect 0.10.1 for the correction"}, "notes": ["Charges from +2 to −2 were calculated, in a supercell of 52 atoms whose images lie 9.8 Å apart. There, at one mean-value k-point, away from Γ, VASP relaxed eight defect structures with PBEsol, and then, with r²SCAN, the best at each charge that the defect held. A relaxation stops, often at its first step in the second functional, once it is predicted to gain under 4 meV more in the first or 8 meV in the second, and that gain is counted. One that runs out of steps may have up to 50 meV left. The size correction (after Kumagai and Oba) uses a static permittivity of 36.", "The remaining notes are on the crystal's structure and ground state.", "In an intermetallic compound, boride, carbide or silicide of a transition metal, the gap in r²SCAN can be too wide as well as too narrow."], "caution": "Some of these results are doubtful; see the notes after them.", "values": {"host_band_gap_eV": 1.62, "stable_charges": null, "transition_levels": [{"charges": "0/-1", "above_valence_band_eV": null, "below_conduction_band_eV": null}, {"charges": "-1/-2", "above_valence_band_eV": null, "below_conduction_band_eV": null}]}, "structure": {"cell": {"a": 6.215}, "sites": [["Mg", "4a", 0, 0, 0], ["Ti", "4c", 0.25, 0.25, 0.25], ["Ir", "4b", 0.5, 0.5, 0.5], ["Al", "4d", 0.75, 0.75, 0.75]], "relaxed_in": "r²SCAN", "starting_structure": "a calculated one from the Open Quantum Materials Database"}, "ground_state": {"method": "r²SCAN", "program": "our DFT code", "energy_above_hull_meV_per_atom": 7, "magnetic_order": "none"}, "notes_on_the_results": {"notes": ["VASP then ran HSE06 on one of the defect's structures and on the perfect cell, with the atoms held. Those are the states that were stable in r²SCAN or might become so, and the hybrid hasn't tested any other charge. The valence-band top is the perfect cell's highest level, moved by r²SCAN's step from its k-point to the true top, and the gap of 1.6 eV is HSE06's by our DFT code. These values leave out spin–orbit coupling, which narrows the ground state's gap by 0.07 eV.", "As the Fermi level rises through the gap, the defect's charge seems to go from 0 to −1, then −2. (0/−1) isn't settled: at a charge of 0, a further hole may well be held like the one before it, but this method can't show by how much. (−1/−2) isn't settled: at a charge of −1, its hole might trap itself in so polar a crystal, and no distortion that would trap it was calculated. It isn't known whether the defect can turn positive.", "Counting from the valence-band top, the study from r²SCAN's energies, in the same gap, has (0/−1) not settled; (−1/−2) not settled. Not all of that study's levels are settled.", "At a charge of −2, its 4 nearest Ti (at first 2.69 Å away) move about 0.15 Å inwards, its 4 nearest Al (at first 2.69 Å away) move about 0.15 Å inwards, and its 6 nearest Ir (at first 3.11 Å away) move by under 0.05 Å on average."], "on_the_method": {"known_error": "This sort of defect wasn't checked systematically, but donors' levels deeper than 0.1 eV were 0.3 eV from measured ones on average, and anion vacancies' 0.5 eV."}}, "run_times": {"this_property": ["Our DFT code, r²SCAN single point (4 atoms, 6×6×6 k-mesh): 4 s on 4 vCPUs (Intel Xeon).", "Our DFT code, HSE06 single point with band energies (4 atoms, 6×6×6 k-mesh, bands at 2 k-points): 13 s on 16 vCPUs (Intel Xeon).", "Our DFT code, r²SCAN single point with band energies (4 atoms, 7×7×7 k-mesh, bands at 4 k-points): 5 s on 4 vCPUs (Intel Xeon).", "Our DFT code, r²SCAN DFPT Γ-point phonons, permittivity and Born charges with their ground state (4 atoms, 7×7×7 k-mesh, further k-points of its own for the field's response): 17 s on 4 vCPUs (Intel Xeon).", "pydefect, finite-size charge corrections, 8 runs: 2 s each on 4 vCPUs, summing to 16 s.", "Its runs, timed or not, include those on the perfect crystal, and the semilocal search for the defect's structures."]}}